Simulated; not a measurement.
{"property": "capture of carriers at a defect's level", "host": "wurtzite AlN", "formula": "AlN", "space_group": "P6_3mc", "defect": "Al on a site of N", "symbol": "Al_N", "level": "(+1/0)", "series": ["Capture at the levels of Al_N in wurtzite AlN", "Capture at the (+1/0) level of Al_N in wurtzite AlN, alone and with a neighbouring defect", "Capture at the (+1/0) level of defects on a site of N in wurtzite AlN", "Capture at the (+1/0) level of Al on an anion's site, in several hosts"], "method": "Every value is calculated by DFT, and not measured, in our plane-wave PAW DFT code. Each is under its method's name: the screened hybrid HSE06; DD-r²SCAN, which is r²SCAN with a share of 1/ε∞ = 0.236 of unscreened exact exchange; the middle-range hybrid HISS; or plain r²SCAN, whose gap is too narrow. The cell has 160 sites, on r²SCAN's lattice, with one mean-value k-point and smooth cutoffs centred on 480 eV (HSE06 and HISS) and 510 eV (DD-r²SCAN and r²SCAN). Each charge's start came from a search of many sites, shapes and spins in r²SCAN and HSE06. HSE06 relaxed those starts. To find two states that a downhill path joins, one charge's structure is then given the other charge and relaxed. Each method relaxed both states at those spins, and followed each along the line through the minima, with closed shells kept unpolarised. Lower electronic states were searched for at both minima's structures, and not at the other points. The points take a looser SCF tolerance than the default, which moved a test's energy by under 0.2 meV. Where the carrier leaves its orbital on the defect, the difference of the two curves is extended as a straight line. Levels have Kumagai and Oba's correction (Phys. Rev. B 89, 195205), and count from that method's own band edges. The ions beyond the cell are added, as a second vibration that a point charge displaces, to the relaxation energies, Huang–Rhys factors, light, barriers and cross-sections. Cross-sections follow Alkauskas, Yan and Van de Walle (Phys. Rev. B 90, 075202), on each method's anharmonic curves. All take HSE06's electron–phonon coupling with the bands within 26 meV of the edge, uncorrected for the cell's charge, and a point charge's Sommerfeld factor at HSE06's harmonic mean mass. That analysis is by our own code. There is no spin–orbit coupling, dispersion term, vibrational entropy or narrowing of the gap by vibrations.", "lab_check": {"result": "This kind missed most of the marks that were set before it was compared with measurements. Only its levels passed. The figures are HSE06's, mostly for Si, Ge and GaN, and no gate oxide or silicon nitride was checked.", "levels": "Passed in HSE06 and DD-r²SCAN, and missed in the other two. 55 of 57 were found, and missed by 0.13 eV on average (10% of the gap), and by up to 0.67. DD-r²SCAN's missed by 0.13, HISS's by 0.18 and r²SCAN's by 0.28. Differences within a host missed by 0.14 eV, which is 90% of their mean size, though those over 0.2 eV had the right sign in 93% of pairs. The only three in oxides (Ga₂O₃ and ZnO) were all about 0.4 eV too shallow (34 to 71% of their depth). HSE06's gaps of GaN and AlN are 8% too narrow, and the other hybrids' 5 to 16% too wide. Oxides' gaps may be further off.", "relaxation_energies": "Missed. 20 were too large by 0.17 eV on average (53% of the measured mean), as an offset and not a factor, and the other hybrids' were larger still. In GaN about 0.07 eV of that comes from how the measured ones are defined. Changes within a host were good to 28%, and those over 0.1 eV had the right sign in 96% of pairs. Ten phonon energies were 37% too low, largely as they leave out the ions beyond the cell.", "light": "Missed. All 16 energies were too low, by 0.45 eV on average (17%; DD-r²SCAN's missed by 12% and HISS's by 11%) and by up to 1.3 in ZnO, though changes over 0.2 eV within a host all had the right sign. Ten widths in GaN were within 11% on average, but their order was unreliable.", "cross_sections": "Missed badly. 30 of 44 got a value. The 16 that release under three times their relaxation energy were off by a median factor of 10, and by up to 10⁵. The other 14 were off by a median factor of about 6,000, and by up to 10¹⁰ or more, nearly all too low, as were all 7 at attractive centres.", "barriers": "Missed. The cross-sections' own had a value for only 11, which missed by 0.02 eV on average, or as much as their size. Of the 16 classical barriers on the curves, 8 were under 0.1 eV, and the rest were 0.12 to 2.3 eV. So a high barrier or a small cross-section here doesn't show that the real capture is slow."}, "known_error": "A random sample, of 69 levels of 25 defects, was repeated in HSE06 in a cell about twice as large, at one k-point. In gaps over 2 eV the levels moved by 0.3% of the gap on average, the relaxation energies by 1.5% of their mean and the barriers by 5% of theirs. In narrower gaps those were 1.3%, 7% and 27%, the last mostly in a few cases. Cross-sections typically moved under twofold, but at worst by over 10⁵ (in Ge). By the later, fuller set of those repeats, about one in nine distances between the minima, and one in seven Huang–Rhys factors, moved by 10% or more. Searching 26 crossings in all coordinates changed their barriers by about 20% of their mean, and lowered 5 by over 0.1 eV. In a small cell, VASP's HSE06 repeated 172 sums of the two relaxation energies to 0.3% of their mean in the wider gaps, and to 0.5% in the narrower. In one more it ended in another electronic state, and was 55% higher. A barrier that rests on an extended curve is rough. Searching 47 defects again, with three times the random moves, found a state that was over 0.1 eV lower at 5 of their 154 stable charges (3%), all in oxides.", "definitions": "Q is the mass-weighted distance along the straight line from the higher charge's minimum (x = 0) to the lower's (x = 1). A charge's relaxation energy is its energy at the other's structure above its own minimum. Its phonon energy is from the cell's curvature along Q about that minimum, and its Huang–Rhys factor counts the phonons in its relaxation. A barrier on the curves is the least classical energy at which the two states meet, with the carrier at its band's edge. Tunnelling or a crossing off the line can make a real activation energy far lower, and a repulsive centre's field adds to it. Marcus's is (released − λ)²/4λ, for the mean relaxation energy λ, where the two are within twofold. A capture is inverted if it releases more than the final charge's relaxation energy. Light's energies are vertical ones, between the level and that band's edge. They're given where they lie in the gap and both charges keep the carrier on the defect, and don't show that it glows. A width is at half height, for a Gaussian. It takes one vibration along the line for all those in the cell, and so is narrower than they would give wherever soft and stiff ones both take part. A cross-section is for direct capture by many phonons alone, into one final structure, and is the coefficient over √(3kT/m), with the density-of-states mass. It leaves out capture through excited or hydrogen-like states, other vibrations, Auger capture and light, so a real one can be far larger. The carrier is taken to be in its band, though many oxides trap holes by themselves. A host's atom between the sites, with an empty site beside it, has sometimes just swung aside by about 1 Å, with its bonds whole. A small v is a vacancy.", "notes_with_values_in_HSE06_unless_they_name_another_method": ["Some of these results are doubtful; see the notes after them."], "band_gap_eV": {"HSE06": 5.59, "DD-r²SCAN": 6.65, "HISS": 6.62, "r²SCAN": 4.91}, "level_above_valence_band_eV": {"HSE06": 3.52, "DD-r²SCAN": 4.08, "HISS": 4.06, "r²SCAN": 2.99}, "distance_between_the_minima_u½Å": {"HSE06": 1.95, "DD-r²SCAN": 2.1, "HISS": 1.99, "r²SCAN": 2.12}, "longest_move_of_an_atom_Å": {"HSE06": 0.25, "DD-r²SCAN": 0.27, "HISS": 0.26, "r²SCAN": 0.27}, "part_of_each_relaxation_energy_from_ions_beyond_the_cell_eV": 0.2, "states": [{"charge": 1, "net_spin_μB": 3, "structure_in_HSE06": "One Al lies 0.35 Å from a 4-fold site of N, with 4 Al at 2.37 to 2.39 Å and 3 N at 2.94 to 2.95 Å. Of the host's other atoms, these have drawn together: Al–N from 3.08 to 2.12 Å.", "relaxation_energy_eV": {"HSE06": 0.8, "DD-r²SCAN": 0.86, "HISS": 0.87, "r²SCAN": 0.81}, "phonon_energy_meV": {"HSE06": 38, "DD-r²SCAN": 38, "HISS": 39, "r²SCAN": 36}, "Huang_Rhys_factor": {"HSE06": 17.0, "DD-r²SCAN": 19.0, "HISS": 19.0, "r²SCAN": 19.0}}, {"charge": 0, "net_spin_μB": 2, "structure_in_HSE06": "One Al lies on a 4-fold site of N, with 4 Al at 2.29 to 2.33 Å.", "relaxation_energy_eV": {"HSE06": 0.74, "DD-r²SCAN": 0.77, "HISS": 0.79, "r²SCAN": 0.73}, "phonon_energy_meV": {"HSE06": 38, "DD-r²SCAN": 37, "HISS": 39, "r²SCAN": 35}, "Huang_Rhys_factor": {"HSE06": 16.0, "DD-r²SCAN": 17.0, "HISS": 17.0, "r²SCAN": 17.0}}], "electron_capture": {"reaction": "Al_N(+1) + e⁻ → Al_N(0)", "centre": "attractive", "energy_released_eV": {"HSE06": 2.07, "DD-r²SCAN": 2.57, "HISS": 2.56, "r²SCAN": 1.92}, "barrier_rests_on_an_extended_curve_in": "HSE06, DD-r²SCAN, HISS and r²SCAN", "Marcus's_barrier_eV": {"HSE06": 0.55, "DD-r²SCAN": 0.94, "HISS": 0.91, "r²SCAN": 0.42}, "emitted_light_eV": {"HSE06": 1.33, "DD-r²SCAN": 1.8, "HISS": 1.77, "r²SCAN": 1.19}, "absorbed_light_that_frees_the_carrier_eV": {"HSE06": 2.87, "DD-r²SCAN": 3.43, "HISS": 3.43, "r²SCAN": 2.73}, "doubts_on_the_cross_section": "An attractive centre often captures much faster through its hydrogen-like states.", "direct_multiphonon_cross_section_at_300_K_cm²": {"HSE06": 2.4e-18, "DD-r²SCAN": 4.9e-21, "HISS": 1e-20, "r²SCAN": 1.8e-17}, "its_range_among_the_hybrids_in_decades": 2.7, "in_HSE06": {"coupling_eV_per_u½Å": 0.032, "coupling_taken_at": "Al_N(0)", "Sommerfeld_factor_at_300_K": 11.0, "coefficient_at_300_K_cm³_per_s": 5e-11, "cross_section_cm²": {"150 K": 1.7e-18, "450 K": 5.1e-18}, "its_activation_energy_near_300_K_eV": 0.04}}, "hole_capture": {"reaction": "Al_N(0) + h⁺ → Al_N(+1)", "centre": "neutral", "energy_released_eV": {"HSE06": 3.52, "DD-r²SCAN": 4.08, "HISS": 4.06, "r²SCAN": 2.99}, "barrier_on_the_curves_eV": {"HSE06": "over 2.5", "DD-r²SCAN": "over 2.5", "HISS": "over 2.5"}, "Marcus's_barrier_eV": {"HSE06": 2.46, "DD-r²SCAN": "over 2.5", "HISS": "over 2.5", "r²SCAN": 1.6}, "emitted_light_eV": {"HSE06": 2.72, "DD-r²SCAN": 3.22, "HISS": 3.19, "r²SCAN": 2.18}, "its_width_at_0_K_eV": {"HSE06": 0.49, "DD-r²SCAN": 0.49, "HISS": 0.5, "r²SCAN": 0.48}, "absorbed_light_that_frees_the_carrier_eV": {"HSE06": 4.26, "DD-r²SCAN": 4.85, "HISS": 4.85, "r²SCAN": 3.72}, "doubts_on_the_cross_section": "In HSE06 the capture releases over three times its relaxation energy, where one vibration gives far too little, and other routes usually take over.", "direct_multiphonon_cross_section_at_300_K_cm²": {"HSE06": "under 1e-24", "DD-r²SCAN": "under 1e-24", "HISS": "under 1e-24", "r²SCAN": "under 1e-24"}, "in_HSE06": {"coupling_eV_per_u½Å": 0.016, "coupling_taken_at": "Al_N(0)", "Sommerfeld_factor_at_300_K": 1.0}}, "agreement_between_methods": {"the_level_lies": {"in the gap's upper half": "HSE06, DD-r²SCAN, HISS and r²SCAN"}, "the_lower_barrier_on_the_curves_is": {"the electron's": "HSE06, DD-r²SCAN, HISS and r²SCAN"}, "the_electron's_capture_is": {"inverted": "HSE06, DD-r²SCAN, HISS and r²SCAN"}, "the_hole's_capture_is": {"inverted": "HSE06, DD-r²SCAN, HISS and r²SCAN"}, "range_of_λ_among_the_hybrids_as_percent_of_its_mean": 7}, "atoms_in_HSE06": {"orbital_that_takes_the_carrier": "By Löwdin's projections at x = 0.5 and one k-point, which can make like atoms differ, it has 46% on Al1 (mostly p), 12% on Al5 (mostly p), 7% on N1 (mostly p), 6% on N3 (mostly p) and 6% on N2 (mostly p), and 3% on the half of the atoms that is furthest from the defect.", "bonds_and_near_distances_that_change_most_Å_from_+1_to_0": ["Al5–N4 2.119 → 2.469", "Al7–Al5 2.611 → 2.762", "Al5–Al8 2.610 → 2.760", "Al5–Al6 2.611 → 2.758", "Al5–Al1 2.389 → 2.286", "N4–Al9 2.000 → 1.933"], "columns": "atom | place at x = 0, in Å from the defect's middle | move to x = 1, in Å | moments at x = 0 and 1, in μB", "nearest_atoms": ["Al1 | 0.00 0.00 0.00 | 0.00 0.00 0.15 | 0.96 0.63", "Al2 | -1.81 1.06 1.09 | 0.01 0.00 0.05 | 0.24 0.20", "Al3 | 1.82 1.06 1.09 | 0.00 0.00 0.05 | 0.24 0.21", "Al4 | 0.00 -2.10 1.09 | 0.00 0.00 0.04 | 0.24 0.22", "Al5 | 0.00 0.01 -2.39 | 0.01 -0.01 0.25 | 0.17 0.03", "N1 | 0.00 -1.87 -2.28 | 0.00 -0.03 -0.05 | 0.09 0.01", "N2 | -1.62 0.95 -2.28 | -0.01 0.01 -0.04 | 0.09 0.02", "N3 | 1.63 0.95 -2.28 | 0.02 0.01 -0.04 | 0.09 0.01", "N4 | 0.00 0.01 -4.51 | 0.00 0.00 -0.10 | 0.00 0.00", "Al6 | 0.01 -1.91 -4.16 | 0.00 0.05 -0.01 | 0.01 0.00", "Al7 | -1.66 0.97 -4.16 | 0.04 -0.03 -0.01 | 0.01 0.00", "Al8 | 1.67 0.97 -4.16 | -0.04 -0.03 -0.01 | 0.01 0.00", "Al9 | 0.01 0.01 -6.51 | 0.00 0.00 -0.03 | 0.00 0.00"]}, "curves_in_HSE06": {"columns": "x | Q in u½Å | the cell's energy in eV above its own minimum, of Al_N(+1) | of Al_N(0). Brackets mark a point that the curve leaves out, as one charge's electrons are changing their state there or before it, and a dash one that wasn't obtained.", "points": ["-1.54 | -2.99 | 2.683 | (4.090)", "-1.23 | -2.39 | 1.468 | (2.723)", "-0.88 | -1.71 | 0.653 | (1.721)", "-0.47 | -0.92 | 0.165 | (0.994)", "0.00 | 0.00 | 0.000 | (0.535)", "0.25 | 0.49 | 0.041 | 0.339", "0.50 | 0.97 | 0.157 | 0.153", "0.75 | 1.46 | 0.345 | 0.039", "1.00 | 1.95 | 0.605 | 0.000", "1.47 | 2.87 | 1.302 | 0.151", "1.94 | 3.77 | 2.264 | 0.615", "2.40 | 4.66 | 3.506 | 1.411", "2.87 | 5.58 | 5.107 | 2.606"]}, "host_crystal": {"primitive_cell_Å": ["3.1071 0.0000 0.0000", "-1.5536 2.6908 0.0000", "0.0000 0.0000 4.9789"], "supercell_matrix": [[-4, 0, 0], [1, -2, 2], [2, 5, 0]], "nearest_image_Å": 12.4, "means_over_directions_in_r²SCAN": {"optical_permittivity": 4.24, "static_permittivity": 8.23, "mean_longitudinal_optical_phonon_meV": 113}, "masses_of_one_band_and_valley_in_HSE06": {"electron": {"density_of_states": 0.3, "harmonic_mean": 0.3}, "hole": {"density_of_states": 1.6, "harmonic_mean": 0.64}}}, "notes_on_the_results": {"notes_with_values_in_HSE06_unless_they_name_another_method": ["In HSE06, DD-r²SCAN, HISS and r²SCAN the carrier changes its orbital on the defect between the minima. The curves keep to one orbital, so barriers beyond that change are less sure."]}, "run_times": ["HSE06 relaxation and search for lower electronic states in our DFT code, 3 runs (160 atoms): 16 to 28 s each on one H100.", "HSE06 in our DFT code: both charges' relaxations, the points of both curves, and the searches for lower electronic states (160 atoms): 135 s on one H100.", "HSE06 relaxation of the perfect supercell, and band edges in the primitive cell, in our DFT code (160 atoms): 16 s on one H200.", "HSE06 electron–phonon couplings with the band edges in our DFT code (160 atoms): 98 s on one H100.", "DD-r²SCAN in our DFT code: both charges' relaxations, the points of both curves, and the searches for lower electronic states (160 atoms): 226 s on one H100.", "DD-r²SCAN relaxation of the perfect supercell, and band edges in the primitive cell, in our DFT code (160 atoms): 17 s on one H200.", "HISS in our DFT code: both charges' relaxations, the points of both curves, and the searches for lower electronic states (160 atoms): 189 s on one H100.", "HISS relaxation of the perfect supercell, and band edges in the primitive cell, in our DFT code (160 atoms): 34 s on one H200.", "r²SCAN in our DFT code: both charges' relaxations, the points of both curves, and the searches for lower electronic states (160 atoms): 726 s on 32 vCPUs (AMD EPYC 9755).", "r²SCAN relaxation of the perfect supercell, and band edges in the primitive cell, in our DFT code (160 atoms): 12 s on one H200."]}